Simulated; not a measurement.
{"formula": "Pd5GaP", "space_group": "P4/mmm", "property": "surface energy and work function", "of": {"face": "(1 0 0)", "termination": "half a plane of Pd2Ga, with Pd3P at 1.95 Å beneath it as cut"}, "method": {"name": "r²SCAN on a slab", "program": "dft", "known_error": "In our r²SCAN tests, work functions were 0.2 eV too low on average and up to 0.7 (37 faces of 16 crystals), and five elements' mean surface energies within 21% of measurement; compounds' are untested."}, "notes": ["The surface stress is rough: in our test on one face of a metal, it went from 0.8 to 1.9 N/m with the mesh and the thickness.", "The cut leaves half of one plane on each side, and a face that ends in a whole plane can have very different values.", "The cut breaks 26.4 Pd–Pd (2.76 to 2.84 Å), 15.1 Pd–Ga (2.76 to 2.78 Å) and 7.5 Pd–P (2.41 Å) bonds per nm², for the two new faces together.", "The slab is bare and stoichiometric. A learned potential (PET-OMat) chose its cut and starting positions, from which r²SCAN relaxed it. A reconstruction may have been missed, and no other thickness was tried."], "values": {"surface_energy_J_per_m2": 1.48, "work_function_eV": 4.52, "tensile_surface_stress_averaged_over_directions_N_per_m": 1.2, "outer_atoms_move_out_from_slab_middle_A": {"Pd": -0.13, "Ga": -0.26}}, "structure": {"cell": {"a": 3.899, "c": 6.795}, "sites": [["Pd", "1a", 0, 0, 0], ["Pd", "4i", 0, 0.5, 0.291], ["Ga", "1c", 0.5, 0.5, 0], ["P", "1b", 0, 0, 0.5]], "relaxed_in": "r²SCAN", "starting_structure": "a calculated one from the Materials Project", "slab": {"atoms": 56, "thickness_A": 15.6, "surface_cell": {"a": 3.9, "b": 13.59, "gamma": 90.0}}}, "ground_state": {"method": "r²SCAN", "program": "dft", "energy_above_hull_meV_per_atom": 0, "magnetic_order": "none"}, "notes_on_the_results": {"notes": ["Another cut of this face gives 1.47 J/m², as the mean of its two sides."]}, "run_times": {"this_property": ["The learned potential PET-OMat, first guess at the structure, which DFT may not use (7 atoms): 8 s on 4 vCPUs (AMD EPYC).", "The learned potential PET-OMat, screening and relaxations of candidate slabs, 4 runs (at most 112 atoms): from 49 s (1 face) to 3.7 min (13 faces) on 16 vCPUs, summing to 6.4 min.", "r²SCAN relaxation in a fixed cell, 5 runs (cell with vacuum): from 25 s (28 atoms, 49 k-points, 5 steps) to 98 s (56 atoms, 30 k-points, 5 steps) on 16 vCPUs (AMD EPYC), summing to 5.3 min.", "r²SCAN single point, 8 runs: from 13 s (14 atoms, 10×10×10 k-mesh) to 2.0 min (56 atoms, 56 k-points, cell with vacuum) on 16 vCPUs (AMD EPYC), summing to 7.5 min.", "r²SCAN single point, 2 runs (7 atoms): 33 s (1,904 k-points) and 45 s (1,960 k-points) on 4 vCPUs (AMD EPYC).", "Together these used 5.2 vCPU-hours.", "These runs were for 5 cuts of its faces together."]}}